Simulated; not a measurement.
{"formula": "HfCuP2", "space_group": "P4/nmm", "property": "plasma frequency and Fermi velocity", "method": {"name": "r²SCAN", "program": "The DFT code and BoltzTraP2 26.3.1", "known_error": "In our tests on 28 metals, its plasma frequencies missed the measured ones by 13% in the median and were mostly too high, most of all in the magnets Fe and FeSn, at 1.7 and 2.6 times the measured."}, "notes": ["BoltzTraP2 interpolated the bands from 165 irreducible k-points. The sums over the Fermi surface are at 300 K, without spin–orbit coupling. The plasma frequency is Drude's, unscreened. All electrons are taken to have one mean free path λ, which isn't calculated. Correlations that make electrons heavier are left out."], "values": {"plasma_frequency_eV": 5.02, "rms_fermi_velocity_1e5_m_per_s": 6.9, "resistivity_times_mean_free_path_1e-16_ohm_m2": 14.5, "lowest_plasma_frequency_eV": 2.89, "highest_plasma_frequency_eV": 5.8, "resistivity_times_mean_free_path_along_best_axis_1e-16_ohm_m2": 11.0, "resistivity_times_mean_free_path_along_worst_axis_1e-16_ohm_m2": 40.5}, "structure": {"origin_choice": 2, "cell": {"a": 3.572, "c": 9.265}, "sites": [["Hf", "2c", 0.25, 0.25, 0.2849], ["Cu", "2a", 0.75, 0.25, 0], ["P", "2b", 0.75, 0.25, 0.5], ["P", "2c", 0.25, 0.25, 0.8243]], "relaxed_in": "r²SCAN", "starting_structure": "a calculated one from the Alexandria database"}, "ground_state": {"method": "r²SCAN", "program": "dft", "energy_above_hull_meV_per_atom": 68, "magnetic_order": "none"}, "notes_on_the_results": {"notes": ["The plasma frequency is 5.80 eV in the ab plane and 2.89 along c, with a root mean square of 5.02. On their own k-mesh, these sums have 0.30 states per eV and atom at the Fermi level.", "The resistivity times λ is 11.0 × 10⁻¹⁶ Ω m² in the ab plane and 40.5 along c, with a harmonic mean of 14.5."]}, "run_times": {"this_property": ["r²SCAN single point with band energies, 2 runs (8 atoms, 384 k-points): 13 s (bands at 72 k-points) and 15 s (bands at 165 k-points) on 4 vCPUs (AMD EPYC).", "r²SCAN single point with band energies (8 atoms, 384 k-points, bands at 320 k-points): 11 s on 16 vCPUs (AMD EPYC).", "BoltzTraP2, band interpolation and Boltzmann transport, 2 runs (8 atoms, 3 bands): 7 s (165 irreducible k-points) and 8 s (72 irreducible k-points) on 4 vCPUs (AMD EPYC).", "Together these used 5.8 vCPU-minutes."]}}